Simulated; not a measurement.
{"formula": "Mg2InSbN4", "space_group": "Pmn2_1", "property": "electric field gradients and quadrupole couplings", "method": {"name": "r²SCAN", "program": "dft", "known_error": "In our tests on 74 crystals, 83 quadrupole couplings of various elements lay typically 10% from the measured ones, and within 25% four times in five, though small ones can be far off."}, "notes": ["The gradients are for atoms at rest. Vzz is the tensor's principal value of largest size. A coupling is the size of eQVzz/h, for the isotope's tabulated quadrupole moment Q (Stone, IAEA, INDC(NDS)-0833, 2021). A site's number counts its element's sites in the structure's order.", "Spin–orbit coupling is left out, which can move the gradients at and beside In and Sb. In our tests it moved some heavy elements' by next to nothing, and Bi's in Bi₂Se₃ by over half.", "The remaining notes are on the crystal's structure and ground state.", "The gap in r²SCAN is typically 20 to 30% too narrow, by our tests."], "caution": "Some of these results are doubtful; see the notes after them.", "values": {"sites": {"Mg": {"Vzz_1e21_V_per_m2": -0.41, "asymmetry": 0.83, "isotope": "25Mg", "quadrupole_coupling_size_MHz": 1.96, "highest_NQR_line_MHz": 0.534}, "In": {"Vzz_1e21_V_per_m2": -3.16, "asymmetry": 0.79, "isotope": "115In", "quadrupole_coupling_size_MHz": 59.0, "highest_NQR_line_MHz": 9.31}, "Sb": {"Vzz_1e21_V_per_m2": 0.5, "asymmetry": 0.55, "Vzz_axis": "at 53° to its shortest bond (to N)", "isotope": "121Sb", "quadrupole_coupling_size_MHz": 6.51, "highest_NQR_line_MHz": 1.86}, "N1": {"Vzz_1e21_V_per_m2": 5.27, "asymmetry": 0.92, "isotope": "14N", "quadrupole_coupling_size_MHz": 2.6, "highest_NQR_line_MHz": 2.56}, "N2": {"Vzz_1e21_V_per_m2": 5.33, "asymmetry": 0.88, "isotope": "14N", "quadrupole_coupling_size_MHz": 2.63, "highest_NQR_line_MHz": 2.55}, "N3": {"Vzz_1e21_V_per_m2": 5.38, "asymmetry": 0.8, "isotope": "14N", "quadrupole_coupling_size_MHz": 2.66, "highest_NQR_line_MHz": 2.53}}}, "structure": {"cell": {"a": 6.831, "b": 5.943, "c": 5.486}, "sites": [["Mg", "4b", 0.2492, 0.167, 0], ["In", "2a", 0, 0.335, 0.4988], ["Sb", "2a", 0, 0.6702, 0.9952], ["N", "2a", 0, 0.349, 0.1021], ["N", "2a", 0, 0.6778, 0.6319], ["N", "4b", 0.2355, 0.8337, 0.1176]], "relaxed_in": "r²SCAN", "starting_structure": "a calculated one from the Alexandria database"}, "ground_state": {"method": "r²SCAN", "program": "dft", "energy_above_hull_meV_per_atom": 7, "magnetic_order": "none"}, "notes_on_the_results": {"notes": ["By Löwdin's projections, Sb's p orbital along the axis of Vzz holds 0.71 electrons, and the two across it 0.72 each on average. These counts move charge from anions to cations, so they compare only between sites with like neighbours, and to about 0.03 electron. So small an imbalance says little about the gradient.", "Where the asymmetry is near 1, Vzz's sign and axis say little."]}, "run_times": {"this_property": ["r²SCAN single point with electric field gradients (16 atoms, 160 k-points): 12 s on 4 vCPUs (AMD EPYC).", "r²SCAN single point (16 atoms, 160 k-points): 17 s on 4 vCPUs (AMD EPYC).", "Together these used 1.9 vCPU-minutes."]}}